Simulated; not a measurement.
{"formula": "TlCd3(CO3)4", "space_group": "R32", "property": "magnetic ground state among collinear orders", "method": {"name": "r²SCAN", "program": "dft", "known_error": "On insulators without a U in our tests, it told rightly whether a magnet has a net moment or is an antiferromagnet in 124 of 135, missed measured ordered moments by 0.4 μB on average, and gave an order to 9 of 22 that really have none. Its competing phases and elements may have used any of our builds. Put on one zero, their energies agreed within 0.13 meV per atom in nine of ten, but about one magnetic run in fifty ended in another state."}, "notes": ["The moments are spins alone, and a site's is that within a sphere whose radius is about 0.4 of its atom's shortest bond.", "A label such as O3 counts that element's sites, in the structure's order.", "The values with spin–orbit coupling rest on a further run, with no atom moved and the spins started along c. All the others leave it out.", "The gap of an oxide of Zn, Cd, In or tetravalent Sn in r²SCAN is often half the real one."], "caution": "Some of these results are doubtful; see the notes after them.", "values": {"magnetic_order": "antiferromagnetic", "kind_of_order_is_decided_in_this_method": true, "net_moment_μB_per_formula_unit": 0.0, "site_moments_μB": {"Tl": [0.2, -0.2], "O3": [0.04, -0.04]}, "with_spin_orbit": {"sizes_of_spin_moments_μB": {"Tl": 0.2}}, "without_it_on_the_same_k_points": {"sizes_of_spin_moments_μB": {"Tl": 0.2}}, "list_of_orders": [{"order": "the ground state's order (spins opposed in all of the Tl–Tl pairs at 6.46 Å)", "energy_meV_per_magnetic_atom": -27}, {"order": "spins opposed in 2/3 of the Tl–Tl pairs at 6.46 Å", "energy_meV_per_magnetic_atom": -16.6}, {"order": "spins opposed in 1/3 of the Tl–Tl pairs at 6.46 Å", "energy_meV_per_magnetic_atom": -5.8}, {"order": "parallel spins", "energy_meV_per_magnetic_atom": 0}]}, "structure": {"cell": {"a": 10.08, "c": 8.42}, "sites": [["Tl", "3a", 0, 0, 0], ["Cd", "9d", 0.5289, 0, 0], ["C", "3b", 0, 0, 0.5], ["C", "9e", 0.4692, 0, 0.5], ["O", "9e", 0.596, 0, 0.5], ["O", "9e", 0.8724, 0, 0.5], ["O", "18f", 0.0081, 0.206, 0.8244]], "relaxed_in": "r²SCAN", "starting_structure": "a calculated one from the Alexandria database"}, "ground_state": {"method": "r²SCAN", "program": "dft", "energy_above_hull_meV_per_atom": 47}, "notes_on_the_results": {"notes": ["By their coarse meshes of k-points, the list's energies can be several meV off.", "Spins are opposed in all of the Tl–Tl pairs at 6.46 Å and in none at 8.09 Å. The spins form alternating (001) layers, 2.8 Å apart. With its spins parallel, the net moment is 0.83 μB per formula unit, which counts the spin outside the spheres too.", "This is the lowest state found from five collinear starts. The list's distances and energies, per Tl, are from rougher runs with fewer k-points, on the structure relaxed from parallel spins. With the full k-points, and relaxed only where that promised a gain, this state lies 26 meV per Tl below parallel spins. Relaxing this order promised next to no gain, so its structure is the one to which the parallel start relaxed. The list leaves out the state without moments, which lies at +23. In the list, the states at −5.8 and 0 are metals.", "The ground state's band edges weren't searched for again with spin–orbit coupling, so its gap with that may be too wide.", "By the formula's charges, its Tl has a partly filled s shell, so in the real crystal those ions may split into two valences, and have no moments. In our tests the lowest forms of BaBiO₃, SrBiO₃ and BiO₂ had two Bi sites and no moments."]}}